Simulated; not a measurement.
{"formula": "Sc2Ru3Zn", "space_group": "R-3m", "property": "electric field gradients and quadrupole couplings", "method": {"name": "r²SCAN", "program": "dft", "known_error": "In our tests on 74 crystals, none a known magnet or with a U, 83 quadrupole couplings lay typically 10% from the measured ones, but small ones can be far off, and in four salts with nearly degenerate d orbitals Fe's Mössbauer splittings were mostly 1.6 to 3 times too large."}, "notes": ["The gradients are for atoms at rest. Vzz is the tensor's principal value of largest size. A coupling is the size of eQVzz/h, for the isotope's tabulated quadrupole moment Q (Stone, IAEA, INDC(NDS)-0833, 2021).", "The gradients are those of the magnetic state, whose order, uneven filling of the orbitals or slight distortion can give a site a gradient or an asymmetry that the structure's symmetry forbids. Where it makes a site's atoms differ, the largest is given. An NQR line leaves out the hyperfine field of that order, which would split it.", "The remaining notes are on the crystal's structure and ground state.", "r²SCAN can give a metal moments that are too large, or that the real one lacks, and can choose the wrong order."], "caution": "Some of these results are doubtful; see the notes after them.", "structure": {"cell": {"a": 5.201, "c": 12.475}, "sites": [["Sc", "6c", 0, 0, 0.3771], ["Ru", "9d", 0.5, 0, 0.5], ["Zn", "3a", 0, 0, 0]], "relaxed_in": "r²SCAN", "starting_structure": "a calculated one from the Alexandria database"}, "values": {"sites": {"Sc": {"Vzz_1e21_V_per_m2": -0.9, "asymmetry": 0.0, "Vzz_axis": "along c (towards a neighbouring Sc)", "isotope": "45Sc", "quadrupole_coupling_size_MHz": 4.8, "highest_NQR_line_MHz": 1.03}, "Ru": {"Vzz_1e21_V_per_m2": -4.88, "asymmetry": 0.75, "isotope": "101Ru", "quadrupole_coupling_size_MHz": 54.3, "highest_NQR_line_MHz": 15.0}, "Zn": {"Vzz_1e21_V_per_m2": -6.39, "asymmetry": 0.0, "isotope": "67Zn", "quadrupole_coupling_size_MHz": 18.8, "highest_NQR_line_MHz": 5.65}}}, "ground_state": {"method": "r²SCAN", "program": "dft", "energy_above_hull_meV_per_atom": 60, "magnetic_order": "ferromagnetic"}, "notes_on_the_results": {"notes": ["At Ru and Zn, a coarser mesh of k-points may change the gradient by up to a quarter, or by 0.04 × 10²¹ V/m² where it is small.", "The remaining notes are on the crystal's structure and ground state.", "The ground state leaves out spin–orbit coupling, which is strong on Ru, and can change or remove the moments, and with them the order and any gap."]}, "run_times": {"this_property": ["r²SCAN single point with electric field gradients, 2 runs (6 atoms, spin-polarised): 39 s (2,000 k-points) and 2.2 min (16×16×16 k-mesh) on 16 vCPUs (Intel Xeon)."]}}